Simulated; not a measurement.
{"formula": "Cs4Ce3AgS8", "space_group": "R-3m", "property": "plasma frequency and Fermi velocity", "method": {"name": "r²SCAN+rVV10", "program": "The DFT code and BoltzTraP2 26.3.1", "known_error": "In our tests on 28 metals, its plasma frequencies missed the measured ones by 13% in the median and were mostly too high, most of all in the magnets Fe and FeSn, at 1.7 and 2.6 times the measured."}, "notes": ["BoltzTraP2 interpolated the bands from 146 irreducible k-points. The sums over the Fermi surface are at 300 K, without spin–orbit coupling. The plasma frequency is Drude's, unscreened. All electrons are taken to have one mean free path λ, which isn't calculated. Correlations that make electrons heavier are left out.", "These are the figures of the magnetic order that is given, and can change much with that order.", "Where Ce's 4f states lie at the Fermi level, their correlation can make the real velocity and plasma frequency far lower.", "The remaining notes are on the crystal's structure and ground state.", "r²SCAN leaves the 4f electron of trivalent Ce at the Fermi level, which can make an insulator a metal. A partly filled 4f shell has several states in r²SCAN, and a calculation can end in one that is up to 0.1 eV per atom above the lowest.", "r²SCAN+rVV10 can give a metal moments that are too large, or that the real one lacks, and can choose the wrong order."], "caution": "Some of these results are doubtful; see the notes after them.", "values": {"plasma_frequency_eV": 0.12, "rms_fermi_velocity_1e5_m_per_s": 0.11, "resistivity_times_mean_free_path_1e-16_ohm_m2": 432, "lowest_plasma_frequency_eV": 0.04, "highest_plasma_frequency_eV": 0.14, "resistivity_times_mean_free_path_along_best_axis_1e-16_ohm_m2": 304, "resistivity_times_mean_free_path_along_worst_axis_1e-16_ohm_m2": null, "spin_polarisation_of_current_percent": 100}, "structure": {"cell": {"a": 8.269, "c": 24.013}, "sites": [["Cs", "3a", 0, 0, 0], ["Cs", "9e", 0.5, 0, 0], ["Ag", "3b", 0, 0, 0.5], ["Ce", "9d", 0.5, 0, 0.5], ["S", "6c", 0, 0, 0.2293], ["S", "18h", 0.16, 0.84, 0.1055]], "relaxed_in": "r²SCAN+rVV10", "starting_structure": "a calculated one from the Alexandria database"}, "ground_state": {"method": "r²SCAN+rVV10", "program": "dft", "energy_above_hull_meV_per_atom": 63, "magnetic_order": "ferromagnetic", "kind_of_order_is_decided_in_this_method": false}, "notes_on_the_results": {"notes": ["The plasma frequency is 0.14 eV in the ab plane and 0.04 along c, with a root mean square of 0.12.", "The resistivity times λ is 304 × 10⁻¹⁶ Ω m² in the ab plane and 2700 along c, with a harmonic mean of 432. A product of over 999 isn't given as a value, since it is only rough, and the k-mesh's noise can make it far too low.", "The mean plasma frequency is 0.12 eV for the majority spin and 0.00 eV for the minority spin, which add in squares. In these sums the two spins have 1.36 and 0.00 states per eV and atom. With one relaxation time, the current's spin polarisation is 100%, in favour of the majority spin.", "A plasma frequency under 0.2 eV may be mostly the k-mesh's noise.", "The remaining notes are on the crystal's structure and ground state.", "The magnetic order is undecided, since the lowest states are too close to rank with confidence.", "The ground state's Fermi level lies less than 0.1 eV below a gap of about 0.4 eV, with 2 holes between them for every 16 atoms."]}, "run_times": {"this_property": ["r²SCAN+rVV10 single point with band energies, 5 runs (16 atoms, 8×8×8 k-mesh, spin-polarised): from 5.0 min (bands at 146 k-points) to 7.9 min (bands at 28 k-points) on 16 vCPUs (Intel Xeon), summing to 31 min.", "BoltzTraP2, band interpolation and Boltzmann transport, 3 runs (16 atoms, 10 bands): from 3 s (55 irreducible k-points) to 4 s (146 irreducible k-points) on 4 vCPUs (AMD EPYC), summing to 11 s.", "Together these used 8.2 vCPU-hours."]}}